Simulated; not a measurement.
{"formula": "InGaAsP", "space_group": "R3m", "property": "phonon spectrum", "method": {"name": "harmonic phonons by finite displacements in r²SCAN+rVV10", "program": "The DFT code for the forces and phonopy 4.13 for the dynamical matrices, with our own scripts for the force constants, their interpolation and the sums", "known_error": "In our tests of r²SCAN on insulators without moments, the highest optical frequency at Γ, without any longitudinal shift, was typically 1.3% from the measured one (91 crystals) and the entropy at 298 K 1.2% (62), with nine in ten within about 6 and 4%, but one soft polar mode was 30% too low. Those tests had phonopy's usual interpolation, and not this one, which hasn't been tested against measurement. It's least sure for the softest sound waves, which it can make too stiff or too soft, and so for the displacements, above all in layers, chains or molecules."}, "notes": ["The force constants are from frozen waves at 4 distinct wavevectors, on a superlattice that is at least 8 Å across.", "The LO–TO splitting is from Born charges and ε∞ found by perturbation theory with r²SCAN.", "The optical frequencies at Γ are without the shift of the longitudinal modes.", "On a superlattice under 10 Å across the displacements may be off by 5% or more, since it has few of the long waves on which they rest.", "The sums over the modes are given whether or not the crystal survives to each temperature, and leave out anharmonicity and thermal expansion.", "An instability between the calculated wavevectors could be missed, as could a weak one to a uniform strain.", "The Debye temperature is that of a Debye spectrum with the same mean frequency, and can lie far from the usual one, which rests on the sound waves.", "Wavevectors q are in the reciprocal axes of the conventional cell."], "caution": "The crystal's structure or ground state is in some doubt; see the notes after the results.", "values": {"has_imaginary_modes": false, "highest_frequency_cm-1": 343, "optical_frequencies_at_gamma_cm-1": [57, 57, 190, 237, 237, 253, 302, 302, 325], "highest_longitudinal_frequency_at_gamma_cm-1": 342, "frequencies_at_zone_boundary_cm-1": {"q = (0, 1/2, 1)": [39, 55, 70, 93, 188, 209, 239, 243, 252, 294, 306, 321], "q = (0, 0, 3/2)": [40, 40, 57, 57, 116, 138, 236, 236, 271, 302, 302, 343], "q = (1/2, 0, 1/2)": [46, 85, 98, 98, 170, 182, 237, 242, 249, 294, 313, 329]}, "dispersion_cm-1": {"(ζ, 0, 0)": {"ζ = 0": [0, 0, 0, 57, 57, 190, 237, 244, 253, 302, 325, 327], "ζ = 3/8*": [42, 69, 91, 96, 160, 189, 234, 241, 252, 295, 315, 326], "ζ = 3/4*": [46, 53, 81, 98, 137, 160, 239, 242, 257, 298, 314, 330], "ζ = 9/8*": [35, 50, 65, 76, 98, 160, 237, 239, 264, 301, 310, 337], "ζ = 3/2": [39, 55, 70, 93, 188, 209, 239, 243, 252, 294, 306, 321]}, "(ζ, ζ, 0)": {"ζ = 0": [0, 0, 0, 57, 57, 190, 237, 244, 253, 302, 325, 327], "ζ = 1/6*": [42, 64, 88, 96, 134, 183, 234, 242, 253, 298, 318, 325], "ζ = 1/4*": [55, 79, 91, 129, 161, 184, 229, 247, 249, 297, 309, 325], "ζ = 1/3*": [63, 73, 88, 150, 175, 179, 228, 247, 251, 296, 304, 324], "ζ = 1/2": [39, 55, 70, 93, 188, 209, 239, 243, 252, 294, 306, 321]}, "(0, 0, ζ)": {"ζ = 0": [0, 0, 0, 57, 57, 190, 237, 237, 263, 302, 302, 342], "ζ = 3/8*": [14, 14, 34, 57, 57, 186, 237, 237, 264, 302, 302, 343], "ζ = 3/4*": [27, 27, 58, 58, 67, 173, 236, 236, 268, 302, 302, 343], "ζ = 9/8*": [36, 36, 57, 57, 97, 154, 236, 236, 270, 302, 302, 343], "ζ = 3/2": [40, 40, 57, 57, 116, 138, 236, 236, 271, 302, 302, 343]}}, "density_of_states": {"bin_width_cm-1": 20, "percent_of_modes": [0, 2, 9, 9, 9, 3, 2, 3, 7, 5, 0, 9, 16, 1, 8, 9, 8, 0]}, "mean_frequency_cm-1": 191, "mean_frequency_by_element_cm-1": {"In": 133, "Ga": 163, "As": 189, "P": 280}, "debye_temperature_of_the_mean_frequency_K": 366, "widest_gap_cm-1": 23, "branch_groups": [{"branches": 6, "range_cm-1": [0, 209], "kinetic_energy_percent": {"Ga": 38, "In": 38, "As": 17}}, {"branches": 3, "range_cm-1": [228, 271], "kinetic_energy_percent": {"As": 65, "In": 22, "Ga": 11}}, {"branches": 3, "range_cm-1": [294, 343], "kinetic_energy_percent": {"P": 84, "Ga": 12}}], "zero_point_energy_meV_per_atom": 35.5, "vibrational_free_energy_meV_per_atom": {"50 K": 35, "100 K": 31, "200 K": 12, "298 K": -17, "600 K": -148, "1000 K": -380}, "vibrational_entropy_J_per_K_mol_atoms": {"50 K": 4.4, "100 K": 11.5, "200 K": 23.8, "298 K": 32.6, "600 K": 49.2, "1000 K": 61.8}, "isochoric_heat_capacity_J_per_K_mol_atoms": {"50 K": 7.0, "100 K": 14.1, "200 K": 20.8, "298 K": 22.9, "600 K": 24.4, "1000 K": 24.7}, "isochoric_specific_heat_at_298_K_J_per_g_K": 0.315, "mean_on_site_force_constant_N_per_m": {"In": 166, "Ga": 134, "As": 187, "P": 154}, "rms_displacement_along_one_axis_at_298_K_Å": {"In": 0.111, "Ga": 0.098, "As": 0.104, "P": 0.092}, "rms_displacement_along_one_axis_at_0_K_Å": {"In": 0.041, "Ga": 0.044, "As": 0.042, "P": 0.049}, "rms_displacement_by_axis_at_298_K_Å": {"In": {"c": 0.104, "perpendicular to c": 0.115}, "Ga": {"c": 0.098, "perpendicular to c": 0.097}, "As": {"c": 0.094, "perpendicular to c": 0.109}, "P": {"c": 0.095, "perpendicular to c": 0.091}}}, "structure": {"cell": {"a": 4.065, "c": 20.116}, "sites": [["In", "3a", 0, 0, 0], ["Ga", "3a", 0, 0, 0.4948], ["As", "3a", 0, 0, 0.6158], ["P", "3a", 0, 0, 0.1266]], "relaxed_in": "r²SCAN+rVV10", "starting_structure": "a calculated one from the Alexandria database"}, "ground_state": {"method": "r²SCAN+rVV10", "program": "dft", "energy_above_hull_meV_per_atom": 88, "magnetic_order": "none"}, "notes_on_the_results": {"notes": ["For the interpolation, each force constant, apart from the dipoles' part, which is summed by Ewald's method, is shared among its pair's periodic images, with weights that fall as the seventh power of their distance, and the shares are then adjusted to meet Born and Huang's conditions of rotational invariance and zero stress. That leaves the modes at the superlattice's own wavevectors as they were calculated.", "The zone's boundary is listed only where a wave doubles the cell. The softest mode there has 64% of its kinetic energy on In and 35% on As, and moves the atoms mostly perpendicular to c.", "The dispersion's lines are in the reciprocal axes of the conventional cell, and run from Γ up to the wave that doubles the primitive cell. A point with * is interpolated, which is least sure for the lowest branches, and can make a real mode imaginary, or an imaginary one real. At ζ = 0 the longitudinal modes have their shift for that direction. On a superlattice under 10 Å across, a low mode with * can be off by half or more, as one was in our test of HfVGe.", "The remaining notes are on the crystal's structure and ground state.", "In r²SCAN+rVV10, a gap as narrow as this crystal's is often half the real one, or less."]}, "run_times": {"this_property": ["r²SCAN+rVV10 single point (4 atoms, 600 k-points): 16 s on 4 vCPUs (AMD EPYC).", "r²SCAN+rVV10 single point, 28 runs: from 11 s (4 atoms, 600 k-points) to 21 s (8 atoms, 300 k-points) on 16 vCPUs (AMD EPYC), summing to 8.0 min.", "r²SCAN DFPT permittivity and Born charges with their ground state (4 atoms, 500 k-points, further k-points of its own for the field's response): 92 s on 16 vCPUs (Intel Xeon).", "phonopy, phonon spectrum and thermal properties from given force constants (4 atoms): 3 s on 4 vCPUs (AMD EPYC).", "phonopy, phonon spectrum and thermal properties from given force constants (4 atoms): 3 s on 1 vCPU (Intel Xeon).", "phonopy, phonon density of states from given force constants (4 atoms): 1 s on 1 vCPU (Intel Xeon).", "phonopy, phonon dispersion from given force constants (4 atoms): 1 s on 1 vCPU (Intel Xeon).", "Together these used 2.6 vCPU-hours."]}}